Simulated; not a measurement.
{"formula": "Ra2CuAmO6", "space_group": "I4/mmm", "property": "band gap", "method": {"name": "HSE06, without phonons or spin–orbit coupling", "program": "our DFT code", "known_error": "We have no test on such magnets, and in our tests on four magnetic dioxides of actinides HSE06 missed the measured gap by 0.3 eV on average."}, "notes": ["Whether the gap is direct is judged in the zone of the magnetic cell, which is twice as large as the crystal's primitive cell and folds its bands.", "With americium this gap may depend on the code: in our one test, of its diiodide, VASP's was 0.4 eV narrower than our DFT code's.", "HSE06 can hold up moments and open a false gap in a compound of more than divalent copper that is really a metal.", "Spin–orbit coupling, which is left out, splits a partly filled f shell, and may change this gap markedly.", "The remaining notes are on the crystal's structure and ground state.", "Nearly all the compounds of Am and Ra from which the hull is built are copies of like elements' compounds, so a missing competing phase is likelier than usual.", "A partly filled 5f shell has several states in r²SCAN, and a calculation can end in one that is up to 0.1 eV per atom above the lowest, with another gap and another ranking of the magnetic orders. In our tests against measurement, r²SCAN bound trivalent americium too weakly, by about 0.8 eV for each Am atom, and tetravalent by 0.4. So it can make americium divalent where it really isn't.", "The ground state's moments on americium are the spins alone, without the orbital moments that spin–orbit coupling brings. In trivalent americium, the usual kind, the orbital moment cancels the spin, so americium may really have no moment.", "r²SCAN puts the filled 5f levels of americium too high and the empty ones too low, so the real gap may be much wider than r²SCAN's, as it was by 1.5 to 2 eV in our tests of three dioxides.", "r²SCAN can choose the wrong magnetic order, or give one to a crystal that really has none."], "caution": "The crystal's structure or ground state is in some doubt; see the notes after the results.", "structure": {"cell": {"a": 5.789, "c": 9.08}, "sites": [["Ra", "4d", 0, 0.5, 0.25], ["Cu", "2a", 0, 0, 0], ["Am", "2b", 0, 0, 0.5], ["O", "4e", 0, 0, 0.2829], ["O", "8h", 0.2381, 0.2381, 0]], "relaxed_in": "r²SCAN", "starting_structure": "a guess, made by putting other elements into another crystal's structure, with its cell estimated from like compounds, by learned potentials and a fit to DFT's volumes"}, "values": {"band_gap_eV": 1.77, "gap_type": "indirect, but nearly direct", "least_direct_gap_eV": 1.8, "band_gap_with_spin_orbit_eV": null}, "ground_state": {"method": "r²SCAN", "program": "our DFT code", "energy_above_hull_meV_per_atom": 0, "band_gap_eV": 0.45, "band_gap_with_spin_orbit_eV": 0.42, "magnetic_order": "antiferromagnetic"}, "notes_on_the_results": {"notes": ["HSE06 with spin–orbit coupling isn't set up here for magnets. The change that the coupling makes in r²SCAN would leave a gap of 1.74 eV, but what it does to this partly filled shell there needn't hold in HSE06.", "The remaining notes are on the crystal's structure and ground state.", "A distortion to a lower symmetry strains the crystal by up to 0.5% and shifts atoms by up to 0.03 Å, which is averaged out in the structure that is given."]}, "run_times": {"this_property": ["Our DFT code, HSE06 single point with band energies, 2 runs (20 atoms, 16 k-points, bands at 7 k-points, spin-polarised): 8.7 to 9.6 min each on 32 vCPUs (Intel Xeon).", "Our DFT code, PBEsol+U single point, 8 runs (20 atoms, 8 k-points, spin-polarised): 36 s to 3.9 min each on 4 vCPUs (Intel Xeon), summing to 9.9 min.", "Our DFT code, PBEsol+U search for the lowest filling of the orbitals (20 atoms, 8 k-points, spin-polarised, light settings): 4.2 min on 4 vCPUs (Intel Xeon).", "Together these used 11 vCPU-hours."]}}